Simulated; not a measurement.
{"formula": "Tl2TbTmS4", "space_group": "P2/m", "property": "band gap", "method": {"name": "HSE06, without phonons or spin–orbit coupling, but for the values that name the coupling", "program": "our DFT code", "known_error": "In our tests on six semiconductors with 4f electrons in the core, HSE06's gap was narrower than the measured one, mostly an edge of absorption, by 0.35 eV on average and by up to 0.6."}, "notes": ["Real 4f levels can lie within the gap, and absorb light below it.", "Coordinates of k are in the reciprocal axes of the conventional cell.", "The remaining notes are on the crystal's structure and ground state.", "Tb and Tm are calculated as trivalent, with their 4f electrons held in the core, so those moments and levels are left out. Their PAW files are pslibrary's, regenerated with an added f projector that was set by agreement with VASP.", "Tm's empty 4f level may really lie below the conduction band, and narrow the gap.", "The ground state's values with spin–orbit coupling are our DFT code's without it, plus the changes that VASP finds in r²SCAN, since our DFT code can't add it with our PAW files that hold 4f electrons in the core."], "caution": "The crystal's structure or ground state is in some doubt; see the notes after the results.", "structure": {"cell": {"a": 6.869, "b": 3.965, "c": 7.804, "beta": 107.06}, "sites": [["Tl", "1a", 0, 0, 0], ["Tl", "1e", 0.5, 0.5, 0], ["Tb", "1f", 0, 0.5, 0.5], ["Tm", "1g", 0.5, 0, 0.5], ["S", "2m", 0.2378, 0, 0.6999], ["S", "2n", 0.2717, 0.5, 0.3021]], "relaxed_in": "r²SCAN+rVV10", "starting_structure": "a calculated one from the Alexandria database"}, "values": {"band_gap_eV": 1.9, "gap_type": "indirect", "valence_top_at": "zone-boundary point k = (0, 0, 0.5)", "conduction_bottom_at": "zone-boundary point k = (0.5, 0.5, −0.5)", "least_direct_gap_eV": 2.36, "least_direct_gap_at": "zone-boundary point k = (0, 0, 0.5)", "band_gap_with_spin_orbit_eV": 1.78, "least_direct_gap_with_spin_orbit_eV": 2.31}, "ground_state": {"method": "r²SCAN+rVV10", "program": "our DFT code", "energy_above_hull_meV_per_atom": 2, "band_gap_eV": 1.58, "band_gap_with_spin_orbit_eV": 1.46, "magnetic_order_without_4f_moments": "none"}, "notes_on_the_results": {"notes": ["The gap with spin–orbit coupling is HSE06's, less the 0.12 eV that the coupling takes from the gap in VASP's r²SCAN on this structure. That is only an estimate, and may be too wide, since VASP's band edges weren't searched for. The least direct gap with it is estimated in the same way. The coupling can't be added in our DFT code, since our PAW files with 4f electrons in the core are only scalar-relativistic.", "The remaining notes are on the crystal's structure and ground state.", "The ground state's band edges weren't searched for again with spin–orbit coupling, so its gap with that may be too wide."]}, "run_times": {"this_property": ["Our DFT code, HSE06 single point with band energies (8 atoms, 50 k-points, bands at 2 k-points): 74 s on 16 vCPUs (Intel Xeon)."]}}